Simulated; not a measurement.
{"formula": "Sr3Sn2", "space_group": "P4/mbm", "property": "magnetic ground state among collinear orders", "method": {"name": "r²SCAN", "program": "dft", "known_error": "On metals with no moment on V to Ni or in an f shell in our tests, it told rightly whether a magnet has a net moment or is an antiferromagnet in 4 of 7, gave moments to 7 of 18 that have no magnetic order, and made weak magnets' moments several times too large. Its competing phases and elements may have used any of our builds. Put on one zero, their energies agreed within 0.13 meV per atom in nine of ten, but about one magnetic run in fifty ended in another state."}, "notes": ["The moments are spins alone, and a site's is that within a sphere whose radius is about 0.4 of its atom's shortest bond.", "A label such as Sr1 counts that element's sites, in the structure's order.", "The values with spin–orbit coupling rest on a further run, with no atom moved and the spins started along c. All the others leave it out.", "The polarisation is averaged over about 0.1 eV."], "caution": "Some of these results are doubtful; see the notes after them.", "values": {"magnetic_order": "ferromagnetic", "kind_of_order_is_decided_in_this_method": false, "net_moment_μB_per_formula_unit": 0.58, "magnetisation_T": 0.036, "site_moments_μB": {"Sr1": 0.07, "Sr2": 0.04}, "spin_polarisation_at_fermi_level_percent": 68, "with_spin_orbit": {"net_spin_moment_μB_per_formula_unit": 0.37}, "without_it_on_the_same_k_points": {"net_spin_moment_μB_per_formula_unit": 0.34}, "list_of_orders": [{"order": "parallel spins", "energy_meV_per_magnetic_atom": 0}, {"order": "no moments", "energy_meV_per_magnetic_atom": 14.2}]}, "structure": {"cell": {"a": 8.767, "c": 4.854}, "sites": [["Sr", "2a", 0, 0, 0], ["Sr", "4h", 0.1708, 0.6708, 0.5], ["Sn", "4g", 0.3813, 0.8813, 0]], "relaxed_in": "r²SCAN", "starting_structure": "a calculated one from the Alexandria database"}, "ground_state": {"method": "r²SCAN", "program": "dft", "energy_above_hull_meV_per_atom": 73}, "notes_on_the_results": {"notes": ["By their coarse meshes of k-points, the list's energies can be several meV off.", "Another structure of this formula, one built by analogy with a form of Ba₃Sn₂, in space group P4_32_12, lies 46 meV per atom below the crystal.", "The magnetic order is undecided, since a rougher run with opposed spins, which are slight within the atomic spheres, ended near or below parallel spins and wasn't followed up. The values are for the lowest of the other states. DFT often gives a metal weak moments that the real one lacks, so this one's may not be real.", "No state is clearly lower than this one, of those found from six collinear starts. The list's distances and energies, per Sr, are from rougher runs with fewer k-points, on the structure relaxed from parallel spins. With the two compared states relaxed and with the full k-points, the best other state lies 12.5 meV per Sr higher. Most of the moment lies outside the spheres of the atoms that count as magnetic, so these energies aren't couplings between those atoms' spins. One rougher run, whose opposed spins are slight within the atomic spheres, ended 2.5 meV per Sr above parallel spins, and isn't counted among the other states. So parallel spins may lead by less or not at all.", "Its states at the Fermi level have no value with spin–orbit coupling, since the ground state and the further runs with it and without it don't all have the same net moment, which may or may not be the coupling's doing."]}}